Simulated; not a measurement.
{"formula": "PbAlO(BO3)", "space_group": "Pnma", "property": "phonon spectrum", "method": {"name": "harmonic phonons by finite displacements in r²SCAN", "program": "The DFT code for the forces and phonopy 4.13 for the interpolation, with our own scripts for the force constants and sums", "known_error": "In our tests of r²SCAN on insulators without moments, the highest optical frequency at Γ, without any longitudinal shift, was typically 1.3% from the measured one (91 crystals) and the entropy at 298 K 1.2% (62), with nine in ten within about 6 and 4%, but one soft polar mode was 30% too low."}, "notes": ["The force constants are from frozen waves at 8 distinct wavevectors, on a superlattice that is at least 11 Å across.", "The LO–TO splitting is from Born charges and ε∞ found by perturbation theory with r²SCAN.", "The optical frequencies at Γ are without the shift of the longitudinal modes.", "The sums over the modes are given whether or not the crystal survives to each temperature, and leave out anharmonicity and thermal expansion.", "An instability between the calculated wavevectors could be missed, as could a weak one to a uniform strain.", "The Debye temperature is that of a Debye spectrum with the same mean frequency, and can lie far from the usual one, which rests on the sound waves.", "The dispersion's lines are in the reciprocal axes of the conventional cell, and run from Γ up to the wave that doubles the primitive cell. A point with * is interpolated, which is least sure for the lowest branches, and can make a real mode imaginary. At ζ = 0 the longitudinal modes have their shift for that direction.", "Wavevectors q are in the reciprocal axes of the conventional cell.", "The vibrations are calculated without spin–orbit coupling, which can shift them with such heavy atoms.", "The remaining notes are on the crystal's structure and ground state.", "The gap in r²SCAN is typically 20 to 30% too narrow, by our tests.", "With spin–orbit coupling a gap in r²SCAN is usually too narrow, so it needn't be nearer the real one than the gap without."], "structure": {"cell": {"a": 7.026, "b": 5.747, "c": 8.044}, "sites": [["Pb", "4c", 0.0688, 0.25, 0.362], ["Al", "4a", 0, 0, 0], ["B", "4c", 0.271, 0.25, 0.7571], ["O", "4c", 0.1642, 0.25, 0.9005], ["O", "4c", 0.4022, 0.25, 0.3888], ["O", "8d", 0.1729, 0.5437, 0.1842]], "relaxed_in": "r²SCAN", "starting_structure": "a measured one from the Crystallography Open Database"}, "values": {"has_imaginary_modes": false, "highest_frequency_cm-1": 1362, "optical_frequencies_at_gamma_cm-1": [58, 63, 80, 81, 88, 93, 104, 106, 106, 118, 120, 178, 178, 179, 203, 204, 214, 217, 230, 231, 238, 275, 294, 297, 311, 317, 317, 319, 319, 330, 339, 353, 363, 369, 375, 381, 395, 402, 410, 418, 426, 430, 431, 438, 482, 497, 497, 516, 535, 540, 543, 576, 604, 646, 652, 655, 667, 668, 670, 675, 679, 686, 704, 706, 711, 716, 726, 733, 744, 951, 961, 968, 970, 1239, 1244, 1245, 1248, 1250, 1289, 1293, 1344], "highest_longitudinal_frequency_at_gamma_cm-1": 1362, "frequencies_at_zone_boundary_cm-1": {"q = (1/2, 0, 1/2)": [46, 46, 66, 66, 71, 71, 80, 80, 86, 86, 120, 120, 150, 150, 151, 151, 193, 193, 210, 210, 229, 229, 243, 243, 249, 249, 309, 309, 334, 334, 338, 338, 342, 342, 369, 369, 371, 371, 381, 381, 389, 389, 431, 431, 432, 432, 451, 451, 493, 493, 554, 554, 557, 557, 562, 562, 659, 659, 667, 667, 674, 674, 684, 684, 698, 698, 702, 702, 724, 724, 755, 755, 960, 960, 967, 967, 1244, 1244, 1244, 1244, 1288, 1288, 1316, 1316], "q = (0, 0, 1/2)": [51, 51, 62, 62, 72, 72, 79, 79, 96, 96, 115, 115, 146, 146, 151, 151, 190, 190, 206, 206, 231, 231, 243, 243, 261, 261, 298, 298, 314, 314, 329, 329, 343, 343, 351, 351, 369, 369, 411, 411, 417, 417, 417, 417, 434, 434, 460, 460, 501, 501, 544, 544, 569, 569, 570, 570, 658, 658, 660, 660, 672, 672, 674, 674, 704, 704, 705, 705, 718, 718, 757, 757, 961, 961, 964, 964, 1241, 1241, 1246, 1246, 1271, 1271, 1338, 1338], "q = (1/2, 0, 0)": [54, 54, 58, 58, 75, 75, 79, 79, 86, 86, 119, 119, 144, 144, 184, 184, 193, 193, 204, 204, 232, 232, 239, 239, 256, 256, 299, 299, 307, 307, 339, 339, 343, 343, 354, 354, 376, 376, 397, 397, 414, 414, 422, 422, 436, 436, 451, 451, 492, 492, 556, 556, 567, 567, 570, 570, 650, 650, 663, 663, 673, 673, 692, 692, 695, 695, 700, 700, 723, 723, 750, 750, 955, 955, 970, 970, 1241, 1241, 1246, 1246, 1273, 1273, 1328, 1328], "q = (0, 1/2, 0)": [55, 55, 71, 71, 76, 76, 94, 94, 100, 100, 101, 101, 173, 173, 175, 175, 203, 203, 219, 219, 226, 226, 249, 249, 287, 287, 302, 302, 319, 319, 339, 339, 351, 351, 362, 362, 374, 374, 384, 384, 409, 409, 412, 412, 438, 438, 456, 456, 465, 465, 506, 506, 579, 579, 590, 590, 642, 642, 667, 667, 667, 667, 677, 677, 709, 709, 713, 713, 719, 719, 734, 734, 960, 960, 963, 963, 1247, 1247, 1250, 1250, 1316, 1316, 1329, 1329], "q = (0, 1/2, 1/2)": [57, 57, 65, 65, 68, 68, 97, 97, 103, 103, 110, 110, 164, 164, 168, 168, 185, 185, 227, 227, 239, 239, 270, 270, 289, 289, 297, 297, 311, 311, 320, 320, 336, 336, 361, 361, 384, 384, 396, 396, 416, 416, 419, 419, 431, 431, 444, 444, 463, 463, 516, 516, 580, 580, 592, 592, 649, 649, 652, 652, 666, 666, 676, 676, 709, 709, 715, 715, 721, 721, 737, 737, 960, 960, 963, 963, 1239, 1239, 1267, 1267, 1278, 1278, 1359, 1359], "q = (1/2, 1/2, 1/2)": [68, 68, 68, 68, 78, 78, 78, 78, 107, 107, 107, 107, 173, 173, 173, 173, 206, 206, 206, 206, 238, 238, 238, 238, 306, 306, 306, 306, 320, 320, 320, 320, 363, 363, 363, 363, 368, 368, 368, 368, 410, 410, 410, 410, 443, 443, 443, 443, 493, 493, 493, 493, 584, 584, 584, 584, 658, 658, 658, 658, 669, 669, 669, 669, 711, 711, 711, 711, 727, 727, 727, 727, 961, 961, 961, 961, 1253, 1253, 1253, 1253, 1311, 1311, 1311, 1311], "q = (1/2, 1/2, 0)": [70, 70, 70, 70, 78, 78, 78, 78, 102, 102, 102, 102, 175, 175, 175, 175, 209, 209, 209, 209, 250, 250, 250, 250, 288, 288, 288, 288, 322, 322, 322, 322, 362, 362, 362, 362, 380, 380, 380, 380, 417, 417, 417, 417, 436, 436, 436, 436, 489, 489, 489, 489, 589, 589, 589, 589, 652, 652, 652, 652, 672, 672, 672, 672, 710, 710, 710, 710, 727, 727, 727, 727, 961, 961, 961, 961, 1258, 1258, 1258, 1258, 1305, 1305, 1305, 1305]}, "dispersion_cm-1": {"(ζ, 0, 0)": {"ζ = 0": [0, 0, 0, 58, 63, 80, 81, 92, 93, 104, 106, 106, 120, 165, 178, 178, 179, 203, 204, 214, 217, 230, 231, 238, 275, 294, 297, 311, 317, 317, 319, 319, 330, 339, 353, 363, 369, 375, 388, 395, 402, 410, 426, 430, 431, 438, 466, 482, 497, 515, 535, 540, 543, 564, 576, 604, 646, 652, 655, 668, 670, 675, 677, 679, 686, 704, 706, 711, 716, 733, 744, 762, 951, 961, 968, 970, 1239, 1244, 1245, 1248, 1250, 1293, 1319, 1344], "ζ = 1/4*": [34, 38, 39, 62, 68, 79, 80, 85, 87, 98, 111, 116, 122, 170, 171, 184, 184, 200, 201, 210, 219, 231, 232, 242, 271, 276, 293, 298, 311, 315, 328, 334, 341, 341, 355, 365, 365, 380, 389, 398, 405, 415, 420, 428, 431, 445, 448, 470, 490, 507, 548, 549, 550, 562, 574, 592, 647, 652, 659, 667, 670, 678, 678, 687, 689, 701, 703, 709, 718, 730, 745, 758, 952, 959, 969, 970, 1239, 1244, 1245, 1248, 1257, 1287, 1321, 1339], "ζ = 1/2": [54, 54, 58, 58, 75, 75, 79, 79, 86, 86, 119, 119, 144, 144, 184, 184, 193, 193, 204, 204, 232, 232, 239, 239, 256, 256, 299, 299, 307, 307, 339, 339, 343, 343, 354, 354, 376, 376, 397, 397, 414, 414, 422, 422, 436, 436, 451, 451, 492, 492, 556, 556, 567, 567, 570, 570, 650, 650, 663, 663, 673, 673, 692, 692, 695, 695, 700, 700, 723, 723, 750, 750, 955, 955, 970, 970, 1241, 1241, 1246, 1246, 1273, 1273, 1328, 1328]}, "(0, ζ, 0)": {"ζ = 0": [0, 0, 0, 58, 63, 80, 81, 88, 93, 104, 106, 109, 118, 120, 178, 178, 179, 203, 204, 217, 221, 230, 231, 268, 275, 294, 297, 311, 317, 317, 319, 319, 330, 350, 353, 363, 369, 375, 381, 402, 410, 418, 421, 426, 431, 438, 454, 482, 497, 497, 516, 535, 540, 543, 576, 604, 646, 652, 655, 667, 668, 674, 675, 679, 704, 706, 711, 716, 724, 726, 733, 744, 951, 961, 968, 970, 1239, 1244, 1245, 1250, 1289, 1293, 1344, 1362], "ζ = 1/4*": [39, 48, 58, 62, 67, 79, 83, 93, 94, 102, 106, 113, 134, 153, 173, 180, 181, 198, 221, 223, 230, 247, 247, 254, 265, 273, 290, 307, 316, 317, 327, 334, 340, 347, 360, 367, 375, 375, 388, 397, 406, 409, 419, 428, 437, 438, 453, 469, 478, 486, 491, 526, 545, 572, 580, 615, 650, 650, 656, 658, 670, 671, 675, 680, 695, 710, 715, 717, 720, 723, 732, 740, 953, 961, 966, 967, 1242, 1247, 1249, 1250, 1299, 1300, 1335, 1353], "ζ = 1/2": [55, 55, 71, 71, 76, 76, 94, 94, 100, 100, 101, 101, 173, 173, 175, 175, 203, 203, 219, 219, 226, 226, 249, 249, 287, 287, 302, 302, 319, 319, 339, 339, 351, 351, 362, 362, 374, 374, 384, 384, 409, 409, 412, 412, 438, 438, 456, 456, 465, 465, 506, 506, 579, 579, 590, 590, 642, 642, 667, 667, 667, 667, 677, 677, 709, 709, 713, 713, 719, 719, 734, 734, 960, 960, 963, 963, 1247, 1247, 1250, 1250, 1316, 1316, 1329, 1329]}, "(0, 0, ζ)": {"ζ = 0": [0, 0, 0, 58, 63, 80, 81, 88, 95, 104, 106, 106, 118, 120, 178, 179, 183, 204, 214, 215, 217, 230, 231, 238, 275, 294, 297, 311, 317, 317, 319, 320, 330, 339, 353, 363, 369, 375, 381, 395, 407, 410, 418, 426, 430, 431, 482, 496, 497, 501, 516, 535, 540, 576, 582, 604, 646, 652, 657, 667, 668, 670, 675, 686, 704, 704, 706, 711, 716, 726, 744, 761, 951, 961, 968, 970, 1239, 1244, 1245, 1248, 1250, 1289, 1334, 1344], "ζ = 1/4*": [33, 37, 48, 57, 66, 75, 78, 87, 94, 103, 110, 118, 119, 127, 171, 174, 182, 201, 206, 212, 220, 230, 231, 245, 275, 286, 296, 298, 300, 321, 327, 329, 337, 341, 352, 358, 364, 373, 401, 402, 409, 410, 421, 424, 426, 437, 469, 476, 500, 505, 522, 547, 548, 574, 575, 592, 649, 657, 661, 665, 667, 669, 674, 683, 703, 704, 706, 709, 717, 721, 751, 760, 954, 962, 967, 968, 1239, 1243, 1245, 1248, 1256, 1284, 1335, 1342], "ζ = 1/2": [51, 51, 62, 62, 72, 72, 79, 79, 96, 96, 115, 115, 146, 146, 151, 151, 190, 190, 206, 206, 231, 231, 243, 243, 261, 261, 298, 298, 314, 314, 329, 329, 343, 343, 351, 351, 369, 369, 411, 411, 417, 417, 417, 417, 434, 434, 460, 460, 501, 501, 544, 544, 569, 569, 570, 570, 658, 658, 660, 660, 672, 672, 674, 674, 704, 704, 705, 705, 718, 718, 757, 757, 961, 961, 964, 964, 1241, 1241, 1246, 1246, 1271, 1271, 1338, 1338]}}, "density_of_states": {"bin_width_cm-1": 100, "percent_of_modes": [11, 10, 12, 15, 12, 7, 11, 8, 0, 5, 0, 0, 7, 3]}, "mean_frequency_cm-1": 496, "mean_frequency_by_element_cm-1": {"Pb": 95, "Al": 407, "B": 905, "O": 517}, "debye_temperature_of_the_mean_frequency_K": 952, "widest_gap_cm-1": 269, "branch_groups": [{"branches": 56, "range_cm-1": [0, 616], "kinetic_energy_percent": {"O": 56, "Pb": 21, "Al": 18}}, {"branches": 16, "range_cm-1": [638, 762], "kinetic_energy_percent": {"O": 64, "B": 23, "Al": 13}}, {"branches": 4, "range_cm-1": [951, 970], "kinetic_energy_percent": {"O": 99}}, {"branches": 8, "range_cm-1": [1239, 1362], "kinetic_energy_percent": {"B": 73, "O": 27}}], "zero_point_energy_meV_per_atom": 92.3, "vibrational_free_energy_meV_per_atom": {"50 K": 92, "100 K": 91, "200 K": 83, "298 K": 69, "600 K": -5, "1000 K": -155}, "vibrational_entropy_J_per_K_mol_atoms": {"50 K": 1.5, "100 K": 4.5, "200 K": 10.8, "298 K": 16.5, "600 K": 29.8, "1000 K": 41.4}, "isochoric_heat_capacity_J_per_K_mol_atoms": {"50 K": 2.8, "100 K": 6.2, "200 K": 12.2, "298 K": 16.2, "600 K": 21.5, "1000 K": 23.5}, "isochoric_specific_heat_at_298_K_J_per_g_K": 0.366, "mean_on_site_force_constant_N_per_m": {"Pb": 155, "Al": 313, "B": 621, "O": 324}, "rms_displacement_along_one_axis_at_298_K_Å": {"Pb": 0.081, "Al": 0.07, "B": 0.072, "O": 0.08}, "rms_displacement_along_one_axis_at_0_K_Å": {"Pb": 0.032, "Al": 0.045, "B": 0.051, "O": 0.053}, "rms_displacement_by_axis_at_298_K_Å": {"Pb": {"a": 0.087, "b": 0.084, "c": 0.069}, "Al": {"a": 0.079, "b": 0.06, "c": 0.07}, "B": {"a": 0.078, "b": 0.065, "c": 0.073}, "O": {"a": 0.091, "b": 0.066, "c": 0.08}}}, "ground_state": {"method": "r²SCAN", "program": "dft", "energy_above_hull_meV_per_atom": 0, "magnetic_order": "none"}, "notes_on_the_results": {"notes": ["The zone's boundary is listed only where a wave doubles the cell. The softest mode there has 73% of its kinetic energy on Pb and 17% on O."]}, "run_times": {"this_property": ["r²SCAN single point (28 atoms, 64 k-points): 30 s on 4 vCPUs (AMD EPYC).", "r²SCAN single point, 112 runs: from 11 s (28 atoms, 64 k-points) to 39 s (56 atoms, 32 k-points) on 16 vCPUs (AMD EPYC), summing to 46 min.", "r²SCAN DFPT permittivity and Born charges with their ground state (28 atoms, 36 k-points, further k-points of its own for the field's response): 15 s on 16 vCPUs (AMD EPYC).", "phonopy, phonon spectrum and thermal properties from given force constants (28 atoms): 7 s on 4 vCPUs (AMD EPYC).", "phonopy, phonon density of states from given force constants (28 atoms): 3 s on 4 vCPUs (AMD EPYC).", "phonopy, phonon dispersion from given force constants (28 atoms): 2 s on 4 vCPUs (AMD EPYC).", "Together these used 12 vCPU-hours."]}}